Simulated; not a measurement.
{"formula": "Ba3MnSn2O9", "space_group": "P-3m1", "property": "Bader charges", "method": {"name": "r²SCAN+U (U = 1.7 eV on Mn), with Bader's analysis of the density", "program": "our DFT code", "known_error": "In our tests on over 100 crystals, our DFT code's and VASP's mean charges of an element differed by 0.01 e in the median, and by about 0.3 e at most, in perchlorates, where our DFT code's match a calculation with all the electrons."}, "notes": ["Sites are numbered by element in the order of the structure's list, and are given only where an element's atoms differ by 0.05 e or more.", "A Bader charge is not an oxidation state: in a salt it's usually smaller, and in an alloy it also counts how the atoms share the space.", "Our own script averages the atoms' charges, and gives any maximum of the density on a bond between two like atoms of a non-metal or metalloid to those atoms.", "The values leave out spin–orbit coupling.", "The remaining notes are on the crystal's structure and ground state.", "In our tests on oxides, the gap in r²SCAN with a U missed measured ones by 0.5 eV on average, and was about as often too wide as too narrow.", "r²SCAN+U can choose the wrong magnetic order, or give one to a crystal that really has none."], "values": {"mean_charges_e": {"Ba": 1.58, "Mn": 2.03, "Sn": 2.57, "O": -1.32}, "charges_of_unlike_sites_e": {"O1": -1.38, "O2": -1.29}, "mean_basin_volumes_Å3": {"Ba": 20.8, "Mn": 6.9, "Sn": 9.5, "O": 12.4}}, "structure": {"cell": {"a": 5.736, "c": 7.024}, "sites": [["Ba", "1a", 0, 0, 0], ["Ba", "2d", "1/3", "2/3", 0.337], ["Mn", "1b", 0, 0, 0.5], ["Sn", "2d", "1/3", "2/3", 0.8272], ["O", "3e", 0.5, 0, 0], ["O", "6i", 0.1606, 0.8394, 0.6597]], "relaxed_in": "r²SCAN+U (U = 1.7 eV on Mn)", "starting_structure": "a calculated one from the Alexandria database"}, "ground_state": {"method": "r²SCAN+U", "program": "our DFT code", "energy_above_hull_meV_per_atom": 49, "magnetic_order": "antiferromagnetic"}, "run_times": {"this_property": ["Our DFT code, r²SCAN+U single point with Bader charges (30 atoms, 144 k-points, spin-polarised): 1.7 min on 16 vCPUs (AMD EPYC)."]}}